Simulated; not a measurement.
{"film": "amorphous Ga–Zn oxide (Ga:Zn = 2:1)", "defect": "two H in an oxygen vacancy", "method": "Plane-wave PAW DFT in VASP 6.6.1, with the potentials In_d, Ga_d_GW, Zn, O and H, at 450 eV, in a periodic amorphous cell of about 72 metal atoms, made self-consistent at the one k-point (¼, ¼, ¼). Each run begins with a rough one in PBEsol, which in a charged cell gives a BRMIX warning, as it starts from neutral atoms. Every run is a single point at a structure that r²SCAN relaxed in our DFT code, in a cell that a learned potential had quenched. A defect's structure is a minimum from a search about one site. It needn't be the lowest there, nor its charge the stable one. The cell has one defect for about 100 O, and a uniform background cancels any charge. Its O are matched to the perfect film's by the least movement, which also names any vacant site, and a distance from the defect is from the nearest of that site and its H. r²SCAN and LAK are meta-GGAs, and HSE06 is a screened hybrid. A hyperfine coupling, as ESR or ENDOR sees it, is between the cell's one unpaired electron and a nucleus, with the atoms at rest, scalar relativity and no spin–orbit coupling. It has an isotropic (Fermi contact) part and a dipolar one, and its principal values include both. The core's polarisation is included for O, and left out for the metals. The nuclear g-factors are 5.586 for ¹H, −0.758 for ¹⁷O, 1.231 for ¹¹⁵In, 1.344 for ⁶⁹Ga and 0.350 for ⁶⁷Zn, from PySCF's table. An atom's spin is that within its own sphere, so the atoms' spins add up to less than one, and H's small sphere holds only about 37% of a neutral H atom's. The spread is the share of the atoms over which the spin lies, by the participation ratio of their spins' sizes. The pattern's standard deviation is that in field of all the ESR lines together, resolved splittings included, from the couplings of all the cell's In, Ga and H, taken as those isotopes, over all directions, at a g of 2 and in a much greater field. It isn't one line's width, and where one nucleus gives most of it, ESR may see separate lines. In, Ga and Zn count as bonded to O within 2.65, 2.35 and 2.5 Å, and to H within 2.45, 2.2 and 2.25, and H to O within 1.3.", "film's_making": "A learned potential cooled each from a melt, at 10 K/ps from 1,900 to 700 K, at no pressure. r²SCAN relaxed the cells to zero pressure, though a cube keeps a shear stress of about 1 GPa, and aged them: it put a vacancy (neutral, and +2) or a proton at each O, or a hydride beside each metal atom, relaxed, undid that and relaxed again, and kept any form that was over 0.04 eV lower with no O–O or metal–metal bond. A wider search can still find lower ones. A sputtered or ALD film isn't made so, and its structure may differ.", "known_errors": "Such a form is almost never the stable one, and many sites have none. Of about 2,100, 99% lay over the mean of the two neighbouring charges in HSE06, and a neutral H atom by 1.7 to 3.2 eV. In eight small radicals in r²SCAN, each element's largest principal values were on average within 3% of those of PySCF with all electrons. In another, whose spin lies in a p orbital of O, r²SCAN's isotropic part there was 50% too large, and HSE06's 4%. At a Zn with spin in its d shell, the core's term that is left out can exceed the isotropic coupling. In six defects' cells in r²SCAN, four k-points moved the largest isotropic coupling by at most 3%, though in three the gap closed, so a larger cell, which wasn't tried, might not hold the electron so. LAK's and HSE06's values are at r²SCAN's structure, and would differ at their own. No second code has repeated a film.", "lab_check": "Against the largest principal values at ten nuclei, of interstitial Zn in ZnSe, H in CaF₂, muonium in MgO and the radicals ZnH, GaO and InO, HSE06's median miss was 5%, with eight within 30%, which passes our bars of 15% and three quarters. r²SCAN's was 5%, and LAK's 6%. But the only Ga and In among them, in GaO and InO, were 46 and 68% too small in HSE06, 30 and 44% in r²SCAN, and 10 and 12% in LAK. We found no measured coupling of a vacancy, or in a film.", "series": "Hyperfine couplings: pairs of H in oxygen vacancies in amorphous Ga–Zn oxide (Ga:Zn = 2:1)", "cell": {"name": "cell 3, site 93", "atoms_with_no_defect": "Ga48 Zn24 O96", "side_Å": 12.69, "film's_density_g/cm³": 5.08}, "charge": "+1", "hydrogen_is": "two H on metals", "metals_about_the_vacant_site_in_the_perfect_film": "Ga2Zn2", "electrons": "one fewer than O²⁻, OH⁻, H⁻ and H₂ need, as with a neutral H atom or a hole on O", "energy_over_the_mean_of_the_two_neighbouring_charges'_forms_in_HSE06_in_dft,_which_is_positive_if_this_form_is_never_the_stable_one_eV": 2.2, "spin's_spread": {"r²SCAN": 0.037, "LAK": 0.037, "HSE06": 0.033}, "atom_with_the_most_spin_in_its_sphere": {"r²SCAN": "H 168", "LAK": "H 168", "HSE06": "H 168"}, "nuclei,_which_are_any_H_and_the_atoms_with_the_most_spin_or_contact_density": [{"nucleus": "¹H of atom 168", "neighbours_(and_how_many_O_each_metal_has)": "Zn at 1.77 Å (4 O), Ga at 1.95 Å (4 O); nearest O at 2.10 and 2.25 Å", "spin_in_s,_p_and_d": {"r²SCAN": "0.222 0.001 0.000", "LAK": "0.222 0.001 0.000", "HSE06": "0.245 0.001 0.000"}, "isotropic_coupling_MHz": {"HSE06": 936}, "principal_values_MHz": {"HSE06": [933, 937, 940]}}, {"nucleus": "¹H of atom 167", "neighbours_(and_how_many_O_each_metal_has)": "Ga at 1.60 Å (3 O), Zn at 1.92 Å (3 O); nearest O at 2.68 and 2.74 Å", "spin_in_s,_p_and_d": {"r²SCAN": "0.000 0.000 0.000", "LAK": "0.000 0.000 0.000", "HSE06": "0.000 0.000 0.000"}, "isotropic_coupling_MHz": {"HSE06": 0.1}, "principal_values_MHz": {"HSE06": [-1.2, -1.5, 2.9]}}, {"nucleus": "¹⁷O of atom 110", "neighbours_(and_how_many_O_each_metal_has)": "Ga at 1.86 Å (4 O), Zn at 1.97 Å (4 O), Zn at 2.09 Å (5 O); H at 2.10 Å", "from_the_defect_Å": 2.09, "in_the_perfect_film": "Ga at 1.88 Å (5 O), Zn at 1.98 Å (6 O), Ga at 1.99 Å (5 O), Zn at 2.13 Å (5 O)", "moved_from_there_Å": 0.47, "spin_in_s,_p_and_d": {"r²SCAN": "0.006 0.149 0.000", "LAK": "0.007 0.162 0.000", "HSE06": "0.006 0.150 0.000"}, "isotropic_coupling_MHz": {"HSE06": -43}, "principal_values_MHz": {"HSE06": [-13, -14, -102]}}, {"nucleus": "¹⁷O of atom 121", "neighbours_(and_how_many_O_each_metal_has)": "Ga at 1.80 Å (4 O), Zn at 1.92 Å (4 O), Zn at 1.97 Å (5 O); H at 2.25 Å", "from_the_defect_Å": 2.24, "in_the_perfect_film": "Ga at 1.79 Å (4 O), Zn at 1.91 Å (4 O), Zn at 2.00 Å (6 O)", "moved_from_there_Å": 0.35, "spin_in_s,_p_and_d": {"r²SCAN": "0.005 0.097 0.000", "LAK": "0.005 0.102 0.000", "HSE06": "0.005 0.095 0.000"}, "isotropic_coupling_MHz": {"HSE06": -39.6}, "principal_values_MHz": {"HSE06": [-20.8, -20.9, -77.0]}}, {"nucleus": "⁶⁷Zn of atom 49", "neighbours": "O at 1.92, 1.96, 1.97 and 1.99 Å; H at 1.77 Å; nearest metal Ga at 2.91 Å", "from_the_defect_Å": 1.77, "in_the_perfect_film": "O at 1.91, 1.96, 1.96 and 1.97 Å; nearest metal Ga at 2.85 Å", "moved_from_there_Å": 0.08, "spin_in_s,_p_and_d": {"r²SCAN": "-0.008 0.001 0.072", "LAK": "-0.009 -0.001 0.077", "HSE06": "-0.008 0.004 0.060"}, "isotropic_coupling_MHz": {"HSE06": -36.6}, "principal_values_MHz": {"HSE06": [-22.3, -36.6, -51.0]}}, {"nucleus": "⁶⁹Ga of atom 28", "neighbours": "O at 1.83, 1.83, 1.87 and 1.87 Å; nearest metal Ga at 2.94 Å", "from_the_defect_Å": 2.49, "in_the_perfect_film": "O at 1.81, 1.85, 1.85 and 1.86 Å; nearest metal Ga at 3.03 Å", "moved_from_there_Å": 0.08, "spin_in_s,_p_and_d": {"r²SCAN": "-0.002 -0.003 -0.001", "LAK": "-0.002 -0.004 -0.001", "HSE06": "-0.002 -0.003 0.000"}, "isotropic_coupling_MHz": {"HSE06": -31.4}, "principal_values_MHz": {"HSE06": [-30.8, -31.4, -31.9]}}, {"nucleus": "⁶⁷Zn of atom 65", "neighbours": "O at 1.97, 2.09, 2.12, 2.16 and 2.21 Å; nearest metal Zn at 2.82 Å", "from_the_defect_Å": 2.71, "in_the_perfect_film": "O at 1.98, 2.00, 2.11, 2.24, 2.29 and 2.47 Å; nearest metal Zn at 2.87 Å", "moved_from_there_Å": 0.19, "spin_in_s,_p_and_d": {"r²SCAN": "-0.002 -0.002 0.001", "LAK": "-0.002 -0.002 0.001", "HSE06": "-0.002 -0.002 0.000"}, "isotropic_coupling_MHz": {"HSE06": -8.2}, "principal_values_MHz": {"HSE06": [-8.0, -8.3, -8.3]}}, {"nucleus": "⁶⁹Ga of atom 21", "neighbours": "O at 1.86, 1.87, 1.87 and 1.89 Å; H at 1.95 Å; nearest metal Ga at 2.72 Å", "from_the_defect_Å": 1.95, "in_the_perfect_film": "O at 1.88, 1.90, 1.91, 1.98 and 2.03 Å; nearest metal Ga at 2.78 Å", "moved_from_there_Å": 0.19, "spin_in_s,_p_and_d": {"r²SCAN": "-0.008 -0.005 0.014", "LAK": "-0.009 -0.007 0.014", "HSE06": "-0.010 -0.006 0.015"}, "isotropic_coupling_MHz": {"HSE06": -188}, "principal_values_MHz": {"HSE06": [-174, -191, -197]}}], "ESR_pattern's_standard_deviation_mT": {"whole": {"r²SCAN": 16.7, "LAK": 16.7, "HSE06": 18.4}, "without_the_nucleus_that_adds_most": {"r²SCAN": 6.5, "LAK": 6.7, "HSE06": 7.6}}, "run_times": ["r²SCAN single point with spin, and hyperfine couplings, in VASP (169 atoms): 1,342 s on 16 vCPUs (Intel Xeon).", "LAK single point with spin, and hyperfine couplings, in VASP (169 atoms): 1,709 s on 16 vCPUs (Intel Xeon).", "HSE06 single point with spin, and hyperfine couplings, in VASP (169 atoms): 4,677 s on 32 vCPUs (AMD EPYC)."]}